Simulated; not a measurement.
{"formula": "LiTlO2", "space_group": "I4_1/amd", "property": "band gap under pressure", "method": {"name": "r²SCAN, from cells of slightly less and more volume with the shape and atoms relaxed, at 0 K", "program": "dft", "known_error": "In our tests of r²SCAN on nine mostly stiff crystals without moments, the gap's dE/d ln V was on average 1.0 eV from the measured one and its dE/dP 7 meV per GPa, though a soft crystal's error per GPa can be many times that."}, "notes": ["The slopes leave out spin–orbit coupling, which can change them.", "The remaining notes are on the crystal's structure and ground state.", "A real form can lie above another if it is made at high pressure or temperature. DFT can also misrank two forms, as r²SCAN puts rutile above anatase, and hcp Co above bcc."], "caution": "Some of these results are doubtful; see the notes after them.", "values": {"gap_slope_with_pressure_meV_per_GPa": 9.7, "gap_slope_with_log_volume_eV": -0.81, "least_direct_gap_slope_with_log_volume_eV": -1.81, "hydrostatic_bulk_modulus_GPa": 83.3}, "structure": {"origin_choice": 2, "cell": {"a": 4.566, "c": 9.166}, "sites": [["Li", "4a", 0, 0.75, 0.125], ["Tl", "4b", 0, 0.25, 0.375], ["O", "8e", 0, 0.25, 0.1301]], "relaxed_in": "r²SCAN", "starting_structure": "a calculated one from the Materials Project"}, "ground_state": {"method": "r²SCAN", "program": "dft", "energy_above_hull_meV_per_atom": 41, "band_gap_eV": 0.63, "band_gap_with_spin_orbit_eV": 0.6, "magnetic_order": "none"}, "notes_on_the_results": {"notes": ["With 2% less and more volume (steps of 0.02 in ln V), and the shape and atoms relaxed, the pressure changes by +1.77 and −1.56 GPa, which is a bulk modulus of 83.3 GPa. Each 1% of volume changes a by 0.18% and c by 0.64%.", "The r²SCAN gap changes by +19 meV when squeezed and by −13 meV when stretched, so dE/d ln V is −0.81 eV and dE/dP is 9.7 meV per GPa.", "The least direct gap changes by +36 meV when squeezed and by −36 meV when stretched, so its dE/d ln V is −1.81 eV and its dE/dP is 21.8 meV per GPa.", "A slope of under 1 eV in the volume is within the method's error, so even its sign is unsure.", "The remaining notes are on the crystal's structure and ground state.", "The crystal lies 41 meV per atom above another structure of this formula, one from our own calculations in space group P4/nmm.", "At its size, the gap in r²SCAN is typically 20 to 40% too narrow, by our tests, and can be under half the real one."]}, "run_times": {"this_property": ["r²SCAN relaxation in a fixed cell, 7 runs (8 atoms, 400 k-points): from 8 s (1 step) to 17 s (3 steps) on 4 vCPUs (AMD EPYC), summing to 85 s.", "r²SCAN single point with band energies, 3 runs (8 atoms, 245 k-points, bands at 40 k-points): 7 to 9 s each on 4 vCPUs (AMD EPYC), summing to 25 s.", "Together these used 7.3 vCPU-minutes."]}}